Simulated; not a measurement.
{"formula": "BaCN2", "space_group": "R-3m", "property": "electric field gradients and quadrupole couplings", "method": {"name": "r²SCAN", "program": "dft", "known_error": "In our tests on 74 crystals, 83 quadrupole couplings of various elements lay typically 10% from the measured ones, and within 25% four times in five, though small ones can be far off."}, "notes": ["The gradients are for atoms at rest. Vzz is the tensor's principal value of largest size. A coupling is the size of eQVzz/h, for the isotope's tabulated quadrupole moment Q (Stone, IAEA, INDC(NDS)-0833, 2021).", "The remaining notes are on the crystal's structure and ground state.", "The gap in r²SCAN is typically 20 to 30% too narrow, by our tests."], "structure": {"cell": {"a": 4.304, "c": 15.31}, "sites": [["Ba", "3a", 0, 0, 0], ["C", "3b", 0, 0, 0.5], ["N", "6c", 0, 0, 0.4195]], "relaxed_in": "r²SCAN", "starting_structure": "a calculated one from the Materials Project"}, "values": {"sites": {"Ba": {"Vzz_1e21_V_per_m2": 13.0, "asymmetry": 0.0, "isotope": "137Ba", "quadrupole_coupling_size_MHz": 74.3, "highest_NQR_line_MHz": 37.2}, "C": {"Vzz_1e21_V_per_m2": -4.05, "asymmetry": 0.0}, "N": {"Vzz_1e21_V_per_m2": 1.17, "asymmetry": 0.0, "Vzz_axis": "along c (towards a neighbouring C)", "isotope": "14N", "quadrupole_coupling_size_MHz": 0.577, "highest_NQR_line_MHz": 0.433}}}, "ground_state": {"method": "r²SCAN", "program": "dft", "energy_above_hull_meV_per_atom": 10, "magnetic_order": "none"}, "notes_on_the_results": {"notes": ["By Löwdin's projections, N's p orbital along the axis of Vzz holds 1.33 electrons, and the two across it 1.40 each on average. These counts move charge from anions to cations, so they compare only between sites with like neighbours, and to about 0.03 electron. In our tests an imbalance of under 0.2 electron followed the gradient poorly.", "The remaining notes are on the crystal's structure and ground state.", "The crystal lies 10 meV per atom above another structure of this formula, one from our own calculations in space group I4/mcm."]}, "run_times": {"this_property": ["r²SCAN single point with electric field gradients (4 atoms, 675 k-points): 6 s on 4 vCPUs (AMD EPYC).", "r²SCAN single point (4 atoms, 675 k-points): 6 s on 4 vCPUs (AMD EPYC).", "Together these used 48 vCPU-seconds."]}}